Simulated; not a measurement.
{"formula": "Ag2ZnSn", "space_group": "P4/mmm", "property": "optical response and colour of a metal", "method": {"name": "r²SCAN", "program": "dft", "known_error": "In our tests on 21 metals, its reflectance near 633 nm missed the measured one by 4 percentage points in the median, but by 19 to 28 in copper, TiN and AuAl₂, and in an earlier test by 38 in VN."}, "notes": ["The spectrum is that of independent particles, without local fields or spin–orbit coupling. The free electrons' damping isn't calculated, but taken as 0.1 eV. The transitions between bands are smeared by 0.1 eV, and their lifetimes, which would smooth peaks and dips, are left out.", "A reflectance is a flat surface's at normal incidence, and the colour is that of its mirror reflection in daylight. They and ε are means over polarisations. The film is free-standing and has that mean ε, and the sunlight is AM1.5G. The sphere is far smaller than the wavelength, and a value for a range is a mean over photon energy. The dip is the lowest clear local minimum from 390 to 750 nm, and its place is only rough.", "r²SCAN puts the filled d bands of Ag too high, so any transitions from them begin too low, in a true metal by some tenths of an eV.", "The lowest plasmon is taken as the first energy at which ε₁ rises through zero with an ε₂ under 2, or under 5 if that zero is sharp. The strongest peak of energy loss can lie far higher. Over 8 eV ε₁ often grazes zero, so the plasmon can be many eV wide, and another zero could have counted. Its energy hasn't been tested against measurement.", "The remaining notes are on the crystal's structure and ground state.", "r²SCAN puts grey tin, the reference for Sn, about 0.1 eV per atom too far below white tin, the metal (against the real difference in Mehl et al., arXiv:2010.07168). So a metal's formation energy can be about 0.1 eV too high for each Sn atom, as our fit to measured intermetallics also finds, with a wide scatter. That changes its energy above the hull only where elemental Sn is a competing phase."], "caution": "The crystal's structure or ground state is in some doubt; see the notes after the results.", "values": {"unscreened_plasma_energy_of_free_electrons_eV": 8.32, "least_unscreened_plasma_energy_over_polarisations_eV": 7.97, "polarisation_of_plasmon_and_onset": "none, as they are those of the mean ε", "lowest_plasmon_eV": 11.36, "interband_onset_eV": null, "reflectance_percent": {"450 nm": 79, "550 nm": 80, "633 nm": 75, "650 nm": 77}, "permittivity_at_633_nm": {"ε1": -23, "ε2": 17}, "dip_in_reflectance": {"wavelength_nm": 620, "reflectance_percent": 74}, "interband_ε2": {"0.5 eV": 93, "0.75 eV": 43, "1 eV": 42, "1.25 eV": 30, "1.5 eV": 25, "2 eV": 16, "3 eV": 6.5, "5 eV": 4.4}, "plasmonic_quality_−ε1/ε2_at_633_nm": 1.4, "colour_CIELAB": {"L*": 91, "a*": -4, "b*": 0, "C*": 4}, "sunlight_absorbed_by_an_opaque_piece_percent": 17, "daylight_through_a_10_nm_film_percent": 19, "width_of_hyperbolic_range_eV": 0.0, "absorption_of_a_small_sphere_in_water_um2_per_um3": {"400 to 700 nm": 9.1, "700 to 1350 nm": 2.0}, "mean_interband_ε2_from_800_to_2500_nm": 41}, "structure": {"cell": {"a": 2.985, "c": 8.478}, "sites": [["Ag", "2g", 0, 0, 0.2085], ["Zn", "1c", 0.5, 0.5, 0], ["Sn", "1d", 0.5, 0.5, 0.5]], "relaxed_in": "r²SCAN", "starting_structure": "a calculated one from the Alexandria database"}, "ground_state": {"method": "r²SCAN", "program": "dft", "energy_above_hull_meV_per_atom": 122, "magnetic_order": "none"}, "notes_on_the_results": {"notes": ["The free electrons' plasma energy is 8.32 eV (8.5 across c and 8.0 along c). With the transitions between bands, the lowest plasmon lies at 11.36 eV, where the mean ε₁ rises through zero and ε₂, with the free electrons' part, is 1.0.", "Up to 8 eV, the mean ε₂ of the transitions between bands has local peaks of 109 at 0.4 eV and 4.6 at 4.8 eV. It is already over 1 at 0.3 eV, the lowest energy that is looked at, so no onset is given. A clear window, in which it stays under 1 just above the plasmon, is looked for only where the plasmon lies under 5 eV.", "At 633 nm, by axis, ε is −32 + 19i across c and −4.7 + 12i along c. Depending on the polarisation, it reflects 84% across c and 55% along c, a contrast of 29 points.", "Between 0.5 and 5 eV, a small sphere of it in water absorbs with its most prominent peak at 4.12 eV, where its cross-section for each volume is 154 μm² per μm³ and ε is −3.3 + 2.2i for the polarisation that absorbs most. The sphere's plasmon needs ε₁ near −3.5 and a small ε₂.", "From 4.50 eV to 4.75 eV, ε₁ is negative for one polarisation and positive for another. But to count as hyperbolic it has to be larger in size than ε₂ in both, and no such range is 0.05 eV wide. Within that stretch it comes nearest at 4.61 eV, where ε is −3.6 + 3.8i across c and 0.51 + 4.5i along c.", "The remaining notes are on the crystal's structure and ground state.", "The crystal's relaxation moved far from the starting structure."]}, "run_times": {"this_property": ["r²SCAN single point with independent-particle optics (4 atoms, 768 k-points, 192-point k-mesh for the optics, 56 bands, k·p interpolation between the k-points): 46 s on 4 vCPUs (AMD EPYC)."]}}